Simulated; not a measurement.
{"formula": "Gd3Ga5O12", "space_group": "Ia-3d", "property": "the elastic constants, and the bulk, shear and Young's moduli, in a hybrid", "method": {"name": "small strains in a hybrid, starting from the crystal as relaxed in B3LYP", "program": "dft", "run_in": "B3LYP", "as_run": ["The DFT code strained the relaxed crystal in B3LYP. Its stresses aren't corrected for its coarse k-mesh, since we make no such correction for a magnetic insulator."], "in_general": "The crystal is strained slightly along each independent direction, in the hybrid that relaxed it and its own magnetic order. Each cell's atoms are relaxed on a coarse k-mesh, and r²SCAN's change of stress on a fine one corrects for that, except in a magnetic or correlated insulator, or where a strain nearly closes r²SCAN's gap. The moduli are Hill's means at 0 K. The DFT code relaxes the crystal and each strained cell's atoms, and gives the stresses. Our own scripts combine them and fit the constants."}, "notes": ["The DFT code strained the relaxed crystal in B3LYP. Its stresses aren't corrected for its coarse k-mesh, since we make no such correction for a magnetic insulator."], "structure": {"cell": {"a": 12.492}, "sites": [["Gd", "24c", 0.125, 0, 0.25], ["Ga", "16a", 0, 0, 0], ["Ga", "24d", 0.375, 0, 0.25], ["O", "96h", 0.0284, 0.0531, 0.6497]], "relaxed_in": "B3LYP", "starting_structure": "a measured one from the Crystallography Open Database"}, "values": {"bulk_modulus_in_GPa": 161, "shear_modulus_in_GPa": 85, "Young's_modulus_in_GPa": 218}, "notes_on_the_results": {"notes": ["Elastic constants in GPa (atoms relaxed under strains of about 1%, averaged over magnetic domains): C₁₁ = 268, C₁₂ = 108, C₄₄ = 89.1.", "A polycrystal, by Hill's mean: bulk modulus 161 GPa, shear modulus 85.4 GPa, Young's modulus 218 GPa, Poisson's ratio 0.27."]}, "run_times": {"this_calculation": ["B3LYP relaxation in a fixed cell for the elastic constants, 5 runs (80 atoms, 2 k-points, spin-polarised): from 18 min (2 steps) to 48 min (6 steps) on 32 vCPUs, summing to 2.5 h."]}}